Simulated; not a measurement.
{"formula": "PdIrTeO6", "space_group": "P-31c", "property": "magnetic ordering temperature, exchange couplings and magnons", "method": {"name": "r²SCAN linear response, with a classical Monte Carlo", "program": "The DFT code and UppASD 6.0.2"}, "notes": ["These values belong to the calculated collinear order, which may well not be the real one, and another order would have others.", "The spins are turned slightly, with all the electrons free to relax, and the energy is mapped on E = −Σ J e·e over pairs of unit vectors, so a positive J favours parallel spins.", "The Curie–Weiss temperature is much rougher than an ordering temperature, and can have the wrong sign where couplings compete.", "A coupling's neighbours are the number of such pairs that an atom of its first site has, on average.", "The values leave out spin–orbit coupling.", "The remaining notes are on the crystal's structure and ground state.", "Without a U, r²SCAN can turn an insulating oxide or halide with moments into a metal.", "r²SCAN can give a metal moments that are too large, or that the real one lacks, and can choose the wrong order."], "caution": "Some of these results are doubtful; see the notes after them.", "structure": {"cell": {"a": 5.199, "c": 9.028}, "sites": [["Pd", "2b", 0, 0, 0], ["Ir", "2c", "1/3", "2/3", 0.25], ["Te", "2d", "2/3", "1/3", 0.25], ["O", "12i", -0.0039, 0.3583, 0.1322]], "relaxed_in": "r²SCAN", "starting_structure": "a calculated one from the Alexandria database"}, "values": {"curie_temperature_K": 136, "mean_field_temperature_K": 211, "curie_weiss_temperature_K": -116, "model_keeps_the_order": true, "magnon_bandwidth_meV": 281, "mean_spins_with_what_they_induce_μB": {"Pd": 1.49, "Ir": 0.49}, "chief_couplings": [{"pair": "Pd–Ir", "distance_Å": 3.76, "neighbours": 6, "spins": "opposed", "J_meV": -8.8}, {"pair": "Pd–Ir", "distance_Å": 7.41, "neighbours": 6, "spins": "opposed", "J_meV": 0.37}, {"pair": "Pd–Ir", "distance_Å": 8.26, "neighbours": 6, "spins": "opposed", "J_meV": 0.29}, {"pair": "Pd–Ir", "distance_Å": 8.26, "neighbours": 6, "spins": "opposed", "J_meV": -0.18}, {"pair": "Pd–Pd", "distance_Å": 4.51, "neighbours": 2, "spins": "parallel", "J_meV": 1.4}, {"pair": "Pd–Pd", "distance_Å": 6.89, "neighbours": 6, "spins": "parallel", "J_meV": -3.3}, {"pair": "Pd–Pd", "distance_Å": 6.89, "neighbours": 6, "spins": "parallel", "J_meV": 3.1}, {"pair": "Pd–Pd", "distance_Å": 9.0, "neighbours": 6, "spins": "parallel", "J_meV": 0.4}, {"pair": "Ir–Ir", "distance_Å": 5.2, "neighbours": 6, "spins": "parallel", "J_meV": 2.4}]}, "ground_state": {"method": "r²SCAN", "program": "dft", "energy_above_hull_meV_per_atom": 86, "magnetic_order": "ferrimagnetic"}, "notes_on_the_results": {"notes": ["An oxide or a halide without a gap is often a false metal, whose couplings can be far from the real crystal's.", "In this calculation it is a metal.", "All of one atom's couplings add up to: Pd +48.9, Ir +59.5 meV. In such a sum each counts as positive where it favours this order. The model fades them out between 12 and 24 Å, and each sum is of the faded ones, though the chief couplings are given whole. In the model, parallel spins lie 50 meV per spin above this order, with the structure held.", "In the model this order is stable against every small turn, so no spiral, canting or other order lies lower.", "Pairs with the small moments of Ir carry 73% of the couplings. Such moments change their size as they turn, which the model leaves out, so the temperatures are rough. Couplings that oppose this order cancel 30% of those that favour it. The Monte Carlo's figure is sensitive to errors in that share. In a ferrimagnet the Curie–Weiss temperature describes only the susceptibility far above the transition, and says little about the transition itself.", "The magnons are from linear spin-wave theory without anisotropy, and the stiffness D of ħω = Dq² is 165 meV Å², the geometric mean of three principal values that run from 22 to 450. That is an exchange stiffness A of 0.63 pJ/m. But the long waves depend too much on distant couplings for that to be given as a value. The higher magnons would be broadened by the electrons' spin flips.", "The response is on a k-mesh of 500 points, with a smearing of 0.1 eV.", "A metal's distant couplings converge slowly. In our test on 142 metals of up to 16 atoms, by the force theorem, a k-mesh 1.5 times as fine, with the couplings faded out by 36 Å, changed the mean-field temperature by a median 1%. It changed those stiffnesses and magnon speeds that we would give as values by a median 3%, and one in ten by over 14%, and it reversed the order's stability against small turns in 9 of the metals.", "The remaining notes are on the crystal's structure and ground state.", "The gap with spin–orbit coupling isn't given, since it didn't pass our checks."]}, "run_times": {"this_property": ["r²SCAN single point (18 atoms, 75 k-points, spin-polarised, light settings): 7 s on 16 vCPUs (AMD EPYC).", "r²SCAN single point with exchange couplings (18 atoms, 500 k-points, spin-polarised): 13 min on 16 vCPUs (Intel Xeon).", "UppASD, classical Heisenberg Monte Carlo temperature scan with the model's ground state and spin waves (4 spins and 2,192 couplings per cell, supercells of some thousands of spins): 15 min on 2 vCPUs (AMD EPYC).", "Together these used 4.1 vCPU-hours."]}}